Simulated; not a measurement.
{"material": "amorphous Hf₃₁Ti₂₇Zr₂₇Y₁₅ oxide", "nominal_atomic_percent": {"Hf": 10.6, "O": 65.81, "Ti": 9.23, "Y": 5.13, "Zr": 9.23}, "how_its_cells_were_made": "The learned potential PET-MAD-S 1.6 cooled 6 melts of about 100 atoms (starting temperature 4400 to 4500 K) at 97 to 99 K/ps, with its pressure corrected to DFT's, to 45% of their starting temperature, and then to 300 K in a few ps. VASP, in r²SCAN+rVV10 without spin, then relaxed each glass's atoms and volume at 0 K. Springs kept the hot anions from pairing. So fast a quench leaves more disorder than a real glass has, and the composition may really crystallise or unmix.", "cell": "Number 6 of 6. One cell's values scatter about the glass's.", "atoms_in_the_cell": {"Hf": 11, "O": 64, "Ti": 9, "Y": 4, "Zr": 9}, "structure": {"method": "A learned potential's quench, last relaxed in r²SCAN+rVV10 by our DFT code.", "cubic_cell_side_angstrom": 10.648, "positions_angstrom": {"Hf": [[7.27, 6.48, 0.17], [0.13, 7.81, 9.77], [8.06, 2.03, 0.41], [4.14, 2.87, 6.43], [2.09, 5.27, 8.71], [6.67, 0.36, 6.62], [5.07, 3.63, 0.13], [0.81, 3.53, 4.21], [3.93, 4.28, 3.28], [4.49, 9.1, 4.24], [3.02, 1.29, 2.86]], "O": [[6.04, 8.42, 3.22], [5.3, 7.58, 7.61], [8.88, 2.21, 9.27], [5.33, 1.64, 7.5], [1.47, 1.49, 4.16], [2.31, 9.1, 6.46], [2.25, 0.13, 1.41], [5.11, 10.12, 5.73], [2.6, 1.41, 6.53], [5.14, 4.5, 7.07], [2.69, 5.92, 3.11], [2.83, 6.31, 7.01], [7.76, 9.3, 5.97], [0.25, 5.38, 5.23], [8.68, 0.87, 7.03], [2.71, 3.6, 7.65], [4.89, 5.08, 1.68], [9.45, 3.57, 0.8], [9.19, 8.9, 8.74], [1.46, 5.02, 0.18], [9.4, 6.71, 0.12], [7.21, 1.51, 4.91], [7.18, 3.1, 2.14], [9.05, 0.24, 0.24], [7.68, 6.52, 8.89], [8.81, 7.33, 3.9], [5.23, 5.11, 4.53], [2.52, 7.35, 9.41], [5.31, 10.22, 0.22], [8.76, 4.5, 7.04], [9.34, 7.35, 6.57], [0.04, 10.38, 5.75], [3.69, 8.44, 2.05], [9.65, 2.54, 3.52], [4.07, 7.34, 5.1], [8.24, 4.71, 4.32], [10.28, 9.12, 1.86], [1.28, 7.51, 1.03], [4.53, 2.58, 1.96], [7.33, 0.61, 1.96], [0.04, 2.66, 5.95], [9.01, 10.3, 3.75], [6.89, 4.52, 10.39], [4.37, 2.39, 4.41], [4.81, 0.14, 2.92], [3.82, 1.86, 9.92], [0.89, 7.9, 4.01], [7.55, 8.53, 1.17], [3.83, 4.87, 9.86], [5.43, 7.39, 0.32], [8.0, 5.71, 1.96], [6.58, 10.03, 8.38], [2.64, 10.04, 3.97], [2.6, 4.23, 5.03], [0.76, 9.76, 9.78], [0.28, 6.31, 8.55], [6.27, 1.95, 10.2], [0.79, 1.1, 8.37], [10.62, 4.69, 2.67], [3.6, 10.13, 8.88], [6.97, 6.53, 5.98], [1.11, 2.16, 0.18], [0.51, 3.84, 8.59], [2.1, 3.23, 2.5]], "Ti": [[5.53, 8.9, 1.37], [0.76, 3.65, 1.05], [1.12, 2.62, 7.43], [8.7, 4.01, 2.69], [5.17, 0.62, 9.36], [8.62, 9.88, 1.81], [9.05, 5.63, 5.8], [5.19, 6.08, 6.31], [1.84, 0.03, 5.62]], "Y": [[9.16, 4.62, 9.11], [3.31, 6.49, 0.82], [6.79, 6.41, 3.67], [10.1, 6.77, 2.22]], "Zr": [[9.6, 0.29, 8.85], [1.66, 9.01, 2.31], [9.53, 8.71, 5.08], [2.1, 6.41, 5.01], [7.5, 8.06, 7.63], [9.31, 1.24, 5.07], [6.12, 1.65, 3.19], [2.12, 0.61, 10.0], [3.45, 8.31, 7.91]]}}, "density": {"method": "The volume that VASP's r²SCAN+rVV10 gave after the learned potential's quench.", "known_error": "It was 4% from the measured density (root mean square) in 45 oxide glasses and dense films.", "g_per_cm3": 6.32}, "thermal_conductivity": {"method": "Calculated by the harmonic theory of Allen and Feldman, in r²SCAN+rVV10 without spin, by our plane-wave PAW DFT code. That relaxed the cell's atoms again at its volume, to 0.003 eV/Å, and found its force constants by perturbation theory, at 500 eV and Γ. They were interpolated to 4×4×4 wavevectors, with the long-ranged forces of the Born charges. A mode's diffusivity sums its couplings to the others by the heat flux, and we gave that sum's delta function a Gaussian's standard deviation of 1.2 meV, which is four spacings of the lower half of the modes. The modes have Bose–Einstein statistics, and the structure is frozen at every temperature. Anharmonicity, the long free paths of sound waves, any electrons' heat and a film's interfaces are left out.", "known_error": "It usually reads low, and it failed its check on films. For about 55 bulk oxide glasses at room temperature, it gave a median 0.8 of the measured value, and 0.65 to 1.1 for eight in ten. About a quarter of those were measured as diffusivities, which we multiplied by our own heat capacities. For 19 oxide and nitride films the median was 0.8 too, but that range was 0.5 to 1.6, and it predicted the changes between one laboratory's films no better than assuming none. In–Zn and In–Ga–Zn oxides read 0.45 to 0.75, and no oxide of Hf or Zr could be checked. Other temperatures are nearly unchecked, and the cold values can be much lower still, as Si₃N₄'s was at 100 K.", "at_300_k_w_per_m_k": 0.925, "along_x_y_and_z_at_300_k_w_per_m_k": [0.922, 0.973, 0.878], "by_temperature_w_per_m_k": {"100 K": 0.43, "150 K": 0.617, "200 K": 0.756, "250 K": 0.854, "300 K": 0.925, "400 K": 1.01, "500 K": 1.06, "600 K": 1.09}}, "dielectric_response": {"method": "Perturbation theory in r²SCAN+rVV10 by our DFT code, on a shifted 2×2×2 mesh, with the ions' part from the harmonic modes at Γ. One soft mode can dominate that part in a cell.", "known_error": "These weren't themselves checked against measurements. In 356 oxide cells both constants were a median 2% above those of a method in VASP, whose static constant erred by about 25% against measured oxides. That one was 1.6 to 1.8 times too high for five of nine films with much La or Zr, and only 0.4 to 0.6 of the four highest measured constants, those of Nb₂O₅, SrTa₂O₆, LaLuO₃ and a bismuth borate.", "electronic_dielectric_constant": 4.64, "static_dielectric_constant": 22.8, "mean_born_charges_e": {"Hf": 5.01, "O": -2.56, "Ti": 4.94, "Y": 4.02, "Zr": 5.35}}, "run_times": ["r²SCAN+rVV10 relaxation, perturbation theory with a field and Allen–Feldman sums in our DFT code (97 atoms): 614 s on 16 vCPUs (AMD EPYC)."]}